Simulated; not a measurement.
{"formula": "Te2O3F2", "space_group": "P-1", "property": "Bader charges", "method": {"name": "r²SCAN+rVV10, with Bader's analysis of the density", "program": "our DFT code", "known_error": "In our tests on over 100 crystals, our DFT code's and VASP's mean charges of an element differed by 0.01 e in the median, and by about 0.3 e at most, in perchlorates, where our DFT code's match a calculation with all the electrons."}, "notes": ["A Bader charge is not an oxidation state: in a salt it's usually smaller, and in an alloy it also counts how the atoms share the space.", "Our own script averages the atoms' charges, and gives any maximum of the density on a bond between two like atoms of a non-metal or metalloid to those atoms.", "The values leave out spin–orbit coupling.", "The remaining notes are on the crystal's structure and ground state.", "The gap in r²SCAN+rVV10 is typically 20 to 30% too narrow, by our tests."], "structure": {"cell": {"a": 5.072, "b": 6.225, "c": 6.821, "alpha": 98.32, "beta": 110.6, "gamma": 92.58}, "sites": [["Te", "2i", 0.1189, 0.4026, 0.2151], ["Te", "2i", 0.3639, 0.028, 0.7552], ["O", "2i", 0.0103, 0.8726, 0.7044], ["O", "2i", 0.14, 0.6838, 0.0665], ["O", "2i", 0.3874, 0.1504, 0.07], ["F", "2i", 0.1763, 0.4606, 0.708], ["F", "2i", 0.3897, 0.802, 0.5223]], "relaxed_in": "r²SCAN+rVV10", "starting_structure": "a calculated one from the Materials Project"}, "values": {"mean_charges_e": {"Te": 2.56, "O": -1.21, "F": -0.74}, "mean_basin_volumes_Å3": {"Te": 15.6, "O": 13.6, "F": 13.6}}, "ground_state": {"method": "r²SCAN+rVV10", "program": "our DFT code", "energy_above_hull_meV_per_atom": 0, "magnetic_order": "none"}, "run_times": {"this_property": ["Our DFT code, r²SCAN+rVV10 single point with Bader charges (14 atoms, 210 k-points): 19 s on 16 vCPUs (Intel Xeon)."]}}